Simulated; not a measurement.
{"formula": "SrZrO3", "space_group": "C2/m", "property": "electric field gradients and quadrupole couplings", "method": {"name": "r²SCAN", "program": "dft", "known_error": "In our tests on 74 crystals, 83 quadrupole couplings of various elements lay typically 10% from the measured ones, and within 25% four times in five, though small ones can be far off."}, "notes": ["The gradients are for atoms at rest. Vzz is the tensor's principal value of largest size. A coupling is the size of eQVzz/h, for the isotope's tabulated quadrupole moment Q (Stone, IAEA, INDC(NDS)-0833, 2021). A site's number counts its element's sites in the structure's order.", "The remaining notes are on the crystal's structure and ground state.", "The gap in r²SCAN is typically 20 to 30% too narrow, by our tests."], "caution": "Some of these results are doubtful; see the notes after them.", "values": {"sites": {"Sr": {"Vzz_1e21_V_per_m2": 10.6, "asymmetry": 0.33, "isotope": "87Sr", "quadrupole_coupling_size_MHz": 78.5, "highest_NQR_line_MHz": 13.0}, "Zr": {"Vzz_1e21_V_per_m2": -5.65, "asymmetry": 0.86, "isotope": "91Zr", "quadrupole_coupling_size_MHz": 24.0, "highest_NQR_line_MHz": 6.51}, "O1": {"Vzz_1e21_V_per_m2": -0.95, "asymmetry": 0.35, "Vzz_axis": "at 88° to its shortest bond (to Zr)", "isotope": "17O", "quadrupole_coupling_size_MHz": 0.585, "highest_NQR_line_MHz": 0.172}, "O2": {"Vzz_1e21_V_per_m2": 2.01, "asymmetry": 0.87, "Vzz_axis": "along b", "isotope": "17O", "quadrupole_coupling_size_MHz": 1.24, "highest_NQR_line_MHz": 0.336}, "O3": {"Vzz_1e21_V_per_m2": -1.85, "asymmetry": 0.24, "Vzz_axis": "at 68° to its shortest bond (to Zr)", "isotope": "17O", "quadrupole_coupling_size_MHz": 1.15, "highest_NQR_line_MHz": 0.34}}}, "measured": ["Measured on SrZrO3 (Pnma): field gradient asymmetry 0.62 (for Sr, by nuclear magnetic resonance).", "Measured on SrZrO3 (Pnma): quadrupole coupling 31.2 MHz (for Sr, for ⁸⁷Sr, by nuclear magnetic resonance)."], "structure": {"cell": {"a": 11.801, "b": 3.872, "c": 6.754, "beta": 96.29}, "sites": [["Sr", "4i", 0.1311, 0, 0.3748], ["Zr", "4i", 0.3726, 0, 0.0909], ["O", "4i", 0.1734, 0, 0.9927], ["O", "4i", 0.3353, 0, 0.3737], ["O", "4i", 0.4569, 0, 0.8128]], "relaxed_in": "r²SCAN", "starting_structure": "a calculated one from the Alexandria database"}, "ground_state": {"method": "r²SCAN", "program": "dft", "energy_above_hull_meV_per_atom": 109, "magnetic_order": "none"}, "notes_on_the_results": {"notes": ["By Löwdin's projections, O1's p orbital along the axis of Vzz holds 1.70 electrons, and the two across it 1.65 each on average; O2's p orbital along the axis of Vzz holds 1.65 electrons, and the two across it 1.67 each on average; O3's p orbital along the axis of Vzz holds 1.69 electrons, and the two across it 1.66 each on average. These counts move charge from anions to cations, so they compare only between sites with like neighbours, and to about 0.03 electron. In our tests an imbalance of under 0.2 electron followed the gradient poorly.", "Where the asymmetry is near 1, Vzz's sign and axis say little.", "The remaining notes are on the crystal's structure and ground state.", "The crystal lies 109 meV per atom above another structure of this formula, a measured one (COD 1528398) in space group Pnma."]}, "run_times": {"this_property": ["r²SCAN single point with electric field gradients (10 atoms, 288 k-points): 20 s on 4 vCPUs (Intel Xeon).", "r²SCAN single point (10 atoms, 288 k-points): 16 s on 4 vCPUs (AMD EPYC).", "Together these used 2.4 vCPU-minutes."]}}